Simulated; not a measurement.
{"formula": "C13H17BrO3", "space_group": "P2_1", "property": "electric field gradients and quadrupole couplings", "method": {"name": "r²SCAN+rVV10", "program": "dft", "known_error": "In our tests on 74 crystals, 83 quadrupole couplings of various elements lay typically 10% from the measured ones, and within 25% four times in five, though small ones can be far off."}, "notes": ["The gradients are for atoms at rest. Vzz is the tensor's principal value of largest size. A coupling is the size of eQVzz/h, for the isotope's tabulated quadrupole moment Q (Stone, IAEA, INDC(NDS)-0833, 2021). A site's number counts its element's sites in the structure's order.", "Our tests had no ²H. Where water or a CH₃, NH₃ or NH₄ group turns, a measured coupling is an average, and can be far smaller.", "The remaining notes are on the crystal's structure and ground state.", "In a crystal of molecules, the gap in r²SCAN+rVV10 was typically 35 to 45% narrower than by G₀W₀ in our tests."], "caution": "Some of these results are doubtful; see the notes after them.", "values": {"sites": {"C1": {"Vzz_1e21_V_per_m2": 2.63, "asymmetry": 0.26}, "C2": {"Vzz_1e21_V_per_m2": 2.76, "asymmetry": 0.07}, "C3": {"Vzz_1e21_V_per_m2": -3.49, "asymmetry": 0.78}, "C4": {"Vzz_1e21_V_per_m2": 3.65, "asymmetry": 0.06}, "C5": {"Vzz_1e21_V_per_m2": 0.91, "asymmetry": 0.37}, "C6": {"Vzz_1e21_V_per_m2": 4.22, "asymmetry": 0.2}, "C7": {"Vzz_1e21_V_per_m2": 2.82, "asymmetry": 0.23}, "C8": {"Vzz_1e21_V_per_m2": 2.55, "asymmetry": 0.25}, "C9": {"Vzz_1e21_V_per_m2": 3.29, "asymmetry": 0.3}, "C10": {"Vzz_1e21_V_per_m2": 2.74, "asymmetry": 0.49}, "C11": {"Vzz_1e21_V_per_m2": -0.64, "asymmetry": 0.44}, "C12": {"Vzz_1e21_V_per_m2": 3.0, "asymmetry": 0.04}, "C13": {"Vzz_1e21_V_per_m2": 2.44, "asymmetry": 0.56}, "H1": {"Vzz_1e21_V_per_m2": 3.28, "asymmetry": 0.14, "isotope": "2H", "quadrupole_coupling_size_MHz": 0.227, "highest_NQR_line_MHz": 0.178}, "H2": {"Vzz_1e21_V_per_m2": 2.89, "asymmetry": 0.07, "isotope": "2H", "quadrupole_coupling_size_MHz": 0.2, "highest_NQR_line_MHz": 0.153}, "H3": {"Vzz_1e21_V_per_m2": 4.07, "asymmetry": 0.14, "isotope": "2H", "quadrupole_coupling_size_MHz": 0.281, "highest_NQR_line_MHz": 0.221}, "H4": {"Vzz_1e21_V_per_m2": 2.84, "asymmetry": 0.07, "isotope": "2H", "quadrupole_coupling_size_MHz": 0.197, "highest_NQR_line_MHz": 0.151}, "H5": {"Vzz_1e21_V_per_m2": 2.51, "asymmetry": 0.04, "isotope": "2H", "quadrupole_coupling_size_MHz": 0.173, "highest_NQR_line_MHz": 0.132}, "H6": {"Vzz_1e21_V_per_m2": 2.83, "asymmetry": 0.01, "isotope": "2H", "quadrupole_coupling_size_MHz": 0.195, "highest_NQR_line_MHz": 0.147}, "H7": {"Vzz_1e21_V_per_m2": 2.71, "asymmetry": 0.02, "isotope": "2H", "quadrupole_coupling_size_MHz": 0.187, "highest_NQR_line_MHz": 0.142}, "H8": {"Vzz_1e21_V_per_m2": 2.78, "asymmetry": 0.06, "isotope": "2H", "quadrupole_coupling_size_MHz": 0.192, "highest_NQR_line_MHz": 0.147}, "H9": {"Vzz_1e21_V_per_m2": 3.11, "asymmetry": 0.17, "isotope": "2H", "quadrupole_coupling_size_MHz": 0.215, "highest_NQR_line_MHz": 0.17}, "H10": {"Vzz_1e21_V_per_m2": 2.63, "asymmetry": 0.02, "isotope": "2H", "quadrupole_coupling_size_MHz": 0.182, "highest_NQR_line_MHz": 0.137}, "H11": {"Vzz_1e21_V_per_m2": 2.85, "asymmetry": 0.04, "isotope": "2H", "quadrupole_coupling_size_MHz": 0.197, "highest_NQR_line_MHz": 0.15}, "H12": {"Vzz_1e21_V_per_m2": 2.84, "asymmetry": 0.07, "isotope": "2H", "quadrupole_coupling_size_MHz": 0.196, "highest_NQR_line_MHz": 0.151}, "H13": {"Vzz_1e21_V_per_m2": 2.67, "asymmetry": 0.09, "isotope": "2H", "quadrupole_coupling_size_MHz": 0.184, "highest_NQR_line_MHz": 0.142}, "H14": {"Vzz_1e21_V_per_m2": 2.77, "asymmetry": 0.09, "isotope": "2H", "quadrupole_coupling_size_MHz": 0.191, "highest_NQR_line_MHz": 0.148}, "H15": {"Vzz_1e21_V_per_m2": 2.64, "asymmetry": 0.09, "isotope": "2H", "quadrupole_coupling_size_MHz": 0.182, "highest_NQR_line_MHz": 0.141}, "H16": {"Vzz_1e21_V_per_m2": 2.86, "asymmetry": 0.06, "isotope": "2H", "quadrupole_coupling_size_MHz": 0.198, "highest_NQR_line_MHz": 0.152}, "H17": {"Vzz_1e21_V_per_m2": 2.59, "asymmetry": 0.06, "isotope": "2H", "quadrupole_coupling_size_MHz": 0.179, "highest_NQR_line_MHz": 0.137}, "O1": {"Vzz_1e21_V_per_m2": -15.4, "asymmetry": 0.98, "isotope": "17O", "quadrupole_coupling_size_MHz": 9.52, "highest_NQR_line_MHz": 2.53}, "O2": {"Vzz_1e21_V_per_m2": -17.1, "asymmetry": 0.9, "isotope": "17O", "quadrupole_coupling_size_MHz": 10.6, "highest_NQR_line_MHz": 2.84}, "O3": {"Vzz_1e21_V_per_m2": -16.0, "asymmetry": 0.96, "isotope": "17O", "quadrupole_coupling_size_MHz": 9.9, "highest_NQR_line_MHz": 2.64}, "Br": {"Vzz_1e21_V_per_m2": 72.9, "asymmetry": 0.12, "Vzz_axis": "towards a neighbouring C", "isotope": "79Br", "quadrupole_coupling_size_MHz": 544, "highest_NQR_line_MHz": 273}}}, "structure": {"cell": {"a": 6.365, "b": 7.522, "c": 14.049, "beta": 111.09}, "sites": [["C", "2a", 0.0432, 0, -0.0307], ["C", "2a", 0.1321, 0.0289, 0.8939], ["C", "2a", 0.1686, 0.0503, 0.069], ["C", "2a", 0.204, 0.3094, 0.5782], ["C", "2a", 0.3727, 0.4195, 0.3341], ["C", "2a", 0.3169, 0.4715, 0.6383], ["C", "2a", 0.3442, 0.1071, 0.9164], ["C", "2a", 0.3781, 0.1302, 0.0941], ["C", "2a", 0.3807, 0.175, 0.5721], ["C", "2a", 0.386, 0.0646, 0.7467], ["C", "2a", 0.4824, 0.5943, 0.3215], ["C", "2a", 0.4631, 0.1588, 0.0171], ["C", "2a", 0.447, 0.1359, 0.8402], ["H", "2a", -0.0115, 0.2621, 0.439], ["H", "2a", 0.0344, 0.9907, 0.8162], ["H", "2a", 0.0187, 0.5433, 0.6401], ["H", "2a", 0.1213, 0.4398, 1.0487], ["H", "2a", 0.0998, 0.2449, 0.6164], ["H", "2a", 0.2694, 0.3663, 0.2598], ["H", "2a", 0.2685, 0.4365, 0.3805], ["H", "2a", 0.2446, 0.9723, 0.7198], ["H", "2a", 0.1637, 0.9798, 0.5159], ["H", "2a", 0.3487, 0.6901, 0.2832], ["H", "2a", 0.5008, 0.3203, 0.3714], ["H", "2a", 0.3735, 0.7215, 0.9641], ["H", "2a", 0.4299, 0.4303, 0.714], ["H", "2a", 0.4048, 0.7214, 0.1348], ["H", "2a", 0.4167, 0.5368, 0.5993], ["H", "2a", 0.474, 0.1708, 0.1716], ["H", "2a", 0.4989, 0.2449, 0.5446], ["O", "2a", 0.0613, 0.3668, 0.4792], ["O", "2a", 0.1612, 0.6004, 0.6495], ["O", "2a", 0.2777, 1.0444, 0.497], ["Br", "2a", 0.0431, 0.0135, 0.1717]], "relaxed_in": "r²SCAN+rVV10", "starting_structure": "a measured one from the Crystallography Open Database"}, "ground_state": {"method": "r²SCAN+rVV10", "program": "dft", "energy_above_hull_meV_per_atom": 189, "magnetic_order": "none"}, "notes_on_the_results": {"notes": ["Among the atoms of Br, Vzz lies along 2 different directions.", "By Löwdin's projections, Br's p orbital along the axis of Vzz holds 1.22 electrons, and the two across it 1.94 each on average. These counts move charge from anions to cations, so they compare only between sites with like neighbours, and to about 0.03 electron. In our tests such counts followed large changes of a gradient, but not always those of about 10%.", "Where the asymmetry is near 1, Vzz's sign and axis say little.", "The remaining notes are on the crystal's structure and ground state.", "The crystal's relaxation moved far from the starting structure.", "Its cell's a ends 10% longer than in the measured structure from which it began, which is beyond the usual error."]}, "run_times": {"this_property": ["r²SCAN+rVV10 single point with electric field gradients (68 atoms, 72 k-points): 22 s on 16 vCPUs (AMD EPYC).", "r²SCAN+rVV10 single point (68 atoms, 72 k-points): 61 s on 16 vCPUs (Intel Xeon).", "Together these used 22 vCPU-minutes."]}}